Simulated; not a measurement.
{"formula": "ThPu2Se3", "space_group": "C2/m", "property": "magnetic ground state among collinear orders", "method": {"name": "r²SCAN+rVV10", "program": "dft", "known_error": "On compounds of Ce, Yb and the actinides in our tests, it told rightly whether a magnet has a net moment or is an antiferromagnet in 29 of 41, and gave moments to 30 of 43 that have no magnetic order."}, "notes": ["The moments are spins alone, and a site's is that within a sphere whose radius is about 0.4 of its atom's shortest bond.", "The values with spin–orbit coupling rest on a further run, with no atom moved and the spins started along c. All the others leave it out. A small change in an actinide's spin doesn't show that the coupling matters little.", "A partly filled 5f shell has several states in r²SCAN, and a calculation can end in one that is up to 0.1 eV per atom above the lowest, with another gap and another ranking of the magnetic orders. In our tests, r²SCAN's volumes for metals with moments on plutonium ran from 6% too small to 10% too large. An order of the 5f electrons can distort a crystal far more here than it really does: in our tests it strained a cubic one by 3.5%.", "The moments on plutonium are the spins alone, without the orbital moment, which opposes the spin and is usually as large or larger. The real moments on plutonium, and their order, may be quite different, and in many such metals they vanish. With five 5f electrons plutonium's real moment is about 1 μB at most, and with six it is zero, so a larger spin here doesn't mean a larger real moment.", "DFT can miss strong correlation in the 5f bands of plutonium, so the real states at the Fermi level may be quite different.", "r²SCAN+rVV10 can give a metal moments that are too large, or that the real one lacks, and can choose the wrong order."], "caution": "Some of these results are doubtful; see the notes after them.", "structure": {"cell": {"a": 7.405, "b": 4.062, "c": 10.107, "beta": 92.01}, "sites": [["Th", "2a", 0, 0, 0], ["Pu", "4i", 0.3327, 0, 0.6638], ["Se", "2c", 0, 0, 0.5], ["Se", "4i", 0.333, 0, 0.1723]], "relaxed_in": "r²SCAN+rVV10", "starting_structure": "a guess, made by putting other elements into another crystal's structure, and relaxing or resizing it with learned potentials"}, "values": {"magnetic_order": "antiferromagnetic", "kind_of_order_is_decided_in_this_method": true, "net_moment_μB_per_formula_unit": 0.0, "site_moments_μB": {"Pu": [5.06, -5.06]}, "with_spin_orbit": {"sizes_of_spin_moments_μB": {"Pu": 4.83}}, "without_it_on_the_same_k_points": {"sizes_of_spin_moments_μB": {"Pu": 5.06}}, "list_of_orders_from_another_structure_or_filling": [{"order": "spins opposed in none of the Pu–Pu pairs at 4.14 Å, all at 4.18 Å, all at 5.88 Å and none at 7.32 Å", "energy_meV_per_magnetic_atom": -76}, {"order": "spins opposed in none of the Pu–Pu pairs at 4.14 Å, none at 4.18 Å, none at 5.88 Å and all at 7.32 Å", "energy_meV_per_magnetic_atom": -75}, {"order": "the ground state's order (spins opposed in 2/3 of the Pu–Pu pairs at 4.14 Å, 1/3 at 4.18 Å, all at 5.88 Å and 1/3 at 7.32 Å)", "energy_meV_per_magnetic_atom": -70}, {"order": "spins opposed in 2/3 of the Pu–Pu pairs at 4.14 Å, 1/3 at 4.18 Å, all at 5.88 Å and 2/3 at 7.32 Å", "energy_meV_per_magnetic_atom": -65}, {"order": "parallel spins", "energy_meV_per_magnetic_atom": 0}]}, "ground_state": {"method": "r²SCAN+rVV10", "program": "dft", "energy_above_hull_meV_per_atom": 10}, "notes_on_the_results": {"notes": ["By their coarse meshes of k-points, the list's energies can be several meV off.", "The crystal's relaxation began in space group P-3m1 with 6 atoms in the primitive cell, and didn't keep that symmetry.", "Spins are parallel out to 4.06 Å, and opposed in all of the Pu–Pu pairs at 4.20 Å and in all at 4.22 Å. The spins form (100) layers 1.2 to 2.5 Å apart, two up and two down. The pairs that Se bridges at over 140° are Pu–Se–Pu at 5.84 Å (180°), all opposed.", "This is the lowest state found from 13 collinear starts. The list's distances and energies, per Pu, are from rougher runs with fewer k-points, on the structure to which parallel spins first relaxed. With the full k-points, this state lies 8.4 meV per Pu below parallel spins. The order that is lowest in the list ends 6.2 meV per Pu above this one. It seems to lack the change of structure that this one has. So that difference may be no coupling of the spins, and the pattern of the opposed spins is in doubt. The list leaves out further states, from −62 up.", "Parallel spins gain 87 meV per Pu on leaving the crystal's symmetry, under which the electrons share a degenerate level's orbitals equally. That comes from filling some of those orbitals rather than others, together with the distortion, and mostly from the filling if the atoms hardly move. The comparison of the orders allows for it.", "Spin–orbit coupling, which the search of orders leaves out, splits an f shell's levels by itself, so the real crystal may gain nothing by distorting.", "The list is from before parallel spins gained 87 meV per Pu, so its differences hold much of that gain, and aren't couplings of the spins."]}}